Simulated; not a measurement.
{"series": "The ions of LaHₙ, in the gas", "what_changes": "the number of H ligands, n", "about": "These values are gathered from the members' own records, and the series may have further members that aren't given here. A pair of members is compared in the methods that have both. The methods disagree on it if two put it in opposite orders, each by more than any stated margin, and it's otherwise too close to tell if one is within that margin. Signs are counted likewise. A percentage is null where the mean size is within the margin. Agreement between methods doesn't show that they're right.", "quantities": [{"quantity": "the vertical ionisation energy, in eV", "methods_and_checks": ["Single points in PySCF, in a triple-zeta basis with diffuse functions (quadruple zeta for CCSD(T)), on ωB97X-D3(BJ) structures, with a shared spin–orbit shift and, unless the value is vertical, zero-point energy. A member may never have been made. The check that follows covers only the members that are marked as within it. On 24 measured vertical ionisation energies of transition metals' compounds (d⁰ and d¹⁰ halides and oxides, metallocenes and two carbonyls), ωB97M-V is off by a mean of 0.22 eV (2.3%), which passes the limit of 5% that was set beforehand, as do its trends."], "members": [{"member": "LaH", "note": "The lowest state of LaH⁺ at the neutral's structure differs from the neutral's by more than one electron's orbital, so a spectrum's first strong band may be another's. In ωB97M-V, LaH is a mixture of spins (⟨S²⟩ is 0.30, against 0.00 for a pure singlet), and no energy is corrected for that.", "ωB97M-V": 5.5, "PBE0-D3(BJ)": 5.58, "r²SCAN-D4": 5.65, "B2GP-PLYP-D3(BJ)": 5.58, "CCSD(T)": 5.62}, {"member": "LaH3", "ωB97M-V": 9.11, "PBE0-D3(BJ)": 8.78, "r²SCAN-D4": 8.6, "B2GP-PLYP-D3(BJ)": 8.99, "CCSD(T)": 9.01}], "agreement": {"margin": 0.05, "all methods": {"on_each_member's_sign": {"agree": 2, "disagree": 0}, "on_each_pair's_order": {"agree": 1, "disagree": 0}}, "PBE0-D3(BJ) against ωB97M-V": {"on_each_member's_sign": {"agree": 2, "disagree": 0}, "on_each_pair's_order": {"agree": 1, "disagree": 0}, "mean_difference": -0.125, "mean_absolute_difference_as_percent_of_the_mean_size": 2.8, "mean_absolute_difference_in_changes_between_members_as_percent_of_their_mean_size": 11.4}, "r²SCAN-D4 against ωB97M-V": {"on_each_member's_sign": {"agree": 2, "disagree": 0}, "on_each_pair's_order": {"agree": 1, "disagree": 0}, "mean_difference": -0.18, "mean_absolute_difference_as_percent_of_the_mean_size": 4.5, "mean_absolute_difference_in_changes_between_members_as_percent_of_their_mean_size": 18.3}, "B2GP-PLYP-D3(BJ) against ωB97M-V": {"on_each_member's_sign": {"agree": 2, "disagree": 0}, "on_each_pair's_order": {"agree": 1, "disagree": 0}, "mean_difference": -0.02, "mean_absolute_difference_as_percent_of_the_mean_size": 1.4, "mean_absolute_difference_in_changes_between_members_as_percent_of_their_mean_size": 5.5}, "CCSD(T) against ωB97M-V": {"on_each_member's_sign": {"agree": 2, "disagree": 0}, "on_each_pair's_order": {"agree": 1, "disagree": 0}, "mean_difference": 0.01, "mean_absolute_difference_as_percent_of_the_mean_size": 1.5, "mean_absolute_difference_in_changes_between_members_as_percent_of_their_mean_size": 6.1}}}, {"quantity": "the adiabatic ionisation energy, in eV", "methods_and_checks": ["Single points in PySCF, in a triple-zeta basis with diffuse functions (quadruple zeta for CCSD(T)), on ωB97X-D3(BJ) structures, with a shared spin–orbit shift and, unless the value is vertical, zero-point energy. A member may never have been made. Each ion has the lowest form that any start reached. Other isomers weren't searched for, and may lie lower. The check that follows covers only the members that are marked as within it. On 23 measured adiabatic ionisation energies of transition metals' compounds (small oxides, carbonyls, Cp compounds and three monofluorides), ωB97M-V is off by a mean of 0.22 eV (2.9%), which passes the limit of 5% that was set beforehand, as do its trends."], "members": [{"member": "LaH", "note": "In ωB97M-V, LaH is a mixture of spins (⟨S²⟩ is 0.30, against 0.00 for a pure singlet), and no energy is corrected for that.", "ωB97M-V": 5.48, "PBE0-D3(BJ)": 5.56, "r²SCAN-D4": 5.63, "B2GP-PLYP-D3(BJ)": 5.56, "CCSD(T)": 5.6}, {"member": "LaH3", "note": "LaH3⁺ has 1 new H–H contact at a bonding distance (0.77 Å). So this value isn't comparable with an intact ion's.", "ωB97M-V": 6.59, "PBE0-D3(BJ)": 6.5, "r²SCAN-D4": 6.47, "B2GP-PLYP-D3(BJ)": 6.43, "CCSD(T)": 6.52}], "agreement": {"margin": 0.05, "all methods": {"on_each_member's_sign": {"agree": 2, "disagree": 0}, "on_each_pair's_order": {"agree": 1, "disagree": 0}}, "PBE0-D3(BJ) against ωB97M-V": {"on_each_member's_sign": {"agree": 2, "disagree": 0}, "on_each_pair's_order": {"agree": 1, "disagree": 0}, "mean_difference": -0.005, "mean_absolute_difference_as_percent_of_the_mean_size": 1.4, "mean_absolute_difference_in_changes_between_members_as_percent_of_their_mean_size": 15.3}, "r²SCAN-D4 against ωB97M-V": {"on_each_member's_sign": {"agree": 2, "disagree": 0}, "on_each_pair's_order": {"agree": 1, "disagree": 0}, "mean_difference": 0.015, "mean_absolute_difference_as_percent_of_the_mean_size": 2.2, "mean_absolute_difference_in_changes_between_members_as_percent_of_their_mean_size": 24.3}, "B2GP-PLYP-D3(BJ) against ωB97M-V": {"on_each_member's_sign": {"agree": 2, "disagree": 0}, "on_each_pair's_order": {"agree": 1, "disagree": 0}, "mean_difference": -0.04, "mean_absolute_difference_as_percent_of_the_mean_size": 2.0, "mean_absolute_difference_in_changes_between_members_as_percent_of_their_mean_size": 21.6}, "CCSD(T) against ωB97M-V": {"on_each_member's_sign": {"agree": 2, "disagree": 0}, "on_each_pair's_order": {"agree": 1, "disagree": 0}, "mean_difference": 0.025, "mean_absolute_difference_as_percent_of_the_mean_size": 1.6, "mean_absolute_difference_in_changes_between_members_as_percent_of_their_mean_size": 17.1}}}, {"quantity": "the adiabatic electron affinity, in eV", "methods_and_checks": ["Single points in PySCF, in a triple-zeta basis with diffuse functions (quadruple zeta for CCSD(T)), on ωB97X-D3(BJ) structures, with a shared spin–orbit shift and, unless the value is vertical, zero-point energy. A member may never have been made. Each ion has the lowest form that any start reached. Other isomers weren't searched for, and may lie lower. The check that follows covers only the members that are marked as within it. On 36 measured adiabatic electron affinities of transition metals' compounds (mostly oxides and carbonyls, with only two halides), ωB97M-V is off by a mean of 0.20 eV (9.8%), which passes the limit of 12% that was set beforehand, as do its trends."], "members": [{"member": "LaH", "note": "In ωB97M-V, LaH is a mixture of spins (⟨S²⟩ is 0.30, against 0.00 for a pure singlet), and no energy is corrected for that. In the reference determinant of B2GP-PLYP-D3(BJ), LaH⁻ is a mixture of spins (⟨S²⟩ is 1.10, against 0.75 for a pure doublet), which makes B2GP-PLYP-D3(BJ) less sure.", "ωB97M-V": 0.6, "PBE0-D3(BJ)": 0.68, "r²SCAN-D4": 0.69, "B2GP-PLYP-D3(BJ)": 0.59, "CCSD(T)": 0.78}, {"member": "LaH3", "ωB97M-V": 0.72, "PBE0-D3(BJ)": 0.86, "r²SCAN-D4": 0.91, "B2GP-PLYP-D3(BJ)": 0.81, "CCSD(T)": 0.85}], "agreement": {"margin": 0.05, "all methods": {"on_each_member's_sign": {"agree": 2, "disagree": 0}, "on_each_pair's_order": {"agree": 1, "disagree": 0}}, "PBE0-D3(BJ) against ωB97M-V": {"on_each_member's_sign": {"agree": 2, "disagree": 0}, "on_each_pair's_order": {"agree": 1, "disagree": 0}, "mean_difference": 0.11, "mean_absolute_difference_as_percent_of_the_mean_size": 16.7, "mean_absolute_difference_in_changes_between_members_as_percent_of_their_mean_size": 50.0}, "r²SCAN-D4 against ωB97M-V": {"on_each_member's_sign": {"agree": 2, "disagree": 0}, "on_each_pair's_order": {"agree": 1, "disagree": 0}, "mean_difference": 0.14, "mean_absolute_difference_as_percent_of_the_mean_size": 21.2, "mean_absolute_difference_in_changes_between_members_as_percent_of_their_mean_size": 83.3}, "B2GP-PLYP-D3(BJ) against ωB97M-V": {"on_each_member's_sign": {"agree": 2, "disagree": 0}, "on_each_pair's_order": {"agree": 1, "disagree": 0}, "mean_difference": 0.04, "mean_absolute_difference_as_percent_of_the_mean_size": 7.6, "mean_absolute_difference_in_changes_between_members_as_percent_of_their_mean_size": 83.3}, "CCSD(T) against ωB97M-V": {"on_each_member's_sign": {"agree": 2, "disagree": 0}, "on_each_pair's_order": {"agree": 1, "disagree": 0}, "mean_difference": 0.155, "mean_absolute_difference_as_percent_of_the_mean_size": 23.5, "mean_absolute_difference_in_changes_between_members_as_percent_of_their_mean_size": 41.7}}}, {"quantity": "the peak of the total cross section for ionisation by electrons, in Å²", "methods_and_checks": ["The binary-encounter-Bethe (BEB) model, on PySCF's Hartree–Fock orbitals with its threshold moved to DFT's ionisation energy, or on G₀W₀'s levels from ωB97X-D3(BJ). Both have core potentials beyond Ne. On 1 measured peak cross section of a transition metal's compound, BEB on Hartree–Fock's levels is off by 0.30 Å² (2.0%), but that is too few to judge."], "members": [{"member": "LaH", "note": "In ωB97M-V, LaH is a mixture of spins (⟨S²⟩ is 0.30, against 0.00 for a pure singlet), and no energy is corrected for that.", "BEB on Hartree–Fock's levels": 9.59, "BEB on G₀W₀'s levels": 9.71}, {"member": "LaH3", "BEB on Hartree–Fock's levels": 8.28, "BEB on G₀W₀'s levels": 8.7}], "agreement": {"BEB on G₀W₀'s levels against BEB on Hartree–Fock's levels": {"on_each_member's_sign": {"agree": 2, "disagree": 0}, "on_each_pair's_order": {"agree": 1, "disagree": 0}, "mean_difference": 0.27, "mean_absolute_difference_as_percent_of_the_mean_size": 3.0, "mean_absolute_difference_in_changes_between_members_as_percent_of_their_mean_size": 22.9}}}, {"quantity": "the mean static electronic polarisability, in Å³", "methods_and_checks": ["ωB97M-V without its VV10 term, in PySCF, with all electrons in x2c-TZVPPall and diffuse functions. The polarisability is the electronic part alone, from the dipole in small static fields. The check that follows covers only the members that are marked as within it. On 16 measured polarisabilities (of hydrides, halides, three metallocenes and OsO4), ωB97M-V is off by a mean of 0.31 Å³ (3.6%), which passes the limit of 6% that was set beforehand, as do its trends."], "members": [{"member": "LaH", "note": "In ωB97M-V, LaH is a mixture of spins (⟨S²⟩ is 0.30, against 0.00 for a pure singlet), and no energy is corrected for that.", "ωB97M-V": 26.4}, {"member": "LaH3", "ωB97M-V": 9.23}]}]}